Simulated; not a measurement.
{"formula": "In2SbAs", "space_group": "I-42d", "property": "vacancy", "of": {"defect": "In vacancy", "charge": 0}, "method": {"name": "r²SCAN+rVV10 supercell, relaxed in a fixed cell", "program": "dft", "known_error": "In 25 pure metals the vacancy's energy was 0.3 eV from the measured one on average and up to 1.1 eV off, and five vacancies other than O's in compounds with a gap were 0.2 to 1.1 eV too low; no alloy or metallic compound was checked, and of magnetic compounds only two oxides, whose O vacancies were 0.3 and 0.9 eV too high."}, "notes": ["It is in a supercell of 48 atoms that repeats every 11.8 Å.", "In the compound the chemical potential of In is at most its element's, and wherever it is lower, the vacancy costs less by as much.", "This functional tends to spread holes that may really be localised, with a distortion and a deep level, and no starting structure was made to localise a single one.", "Only the neutral defect was calculated, though in a crystal with a gap a charged one may cost less.", "The values leave out spin–orbit coupling."], "caution": "The crystal's structure or ground state is in some doubt; see the notes after the results.", "values": {"formation_energy_with_its_atom_put_in_its_element_eV": 2.86, "the_same_with_no_atom_moved_eV": 3.71, "element_as": "fcc In (space group Fm-3m)", "change_of_net_moment_muB": null}, "structure": {"cell": {"a": 6.307, "c": 12.569}, "sites": [["In", "8d", 0.2728, 0.25, 0.125], ["Sb", "4a", 0, 0, 0], ["As", "4b", 0, 0, 0.5]], "relaxed_in": "r²SCAN+rVV10", "starting_structure": "a calculated one from the Alexandria database"}, "ground_state": {"method": "r²SCAN+rVV10", "program": "dft", "energy_above_hull_meV_per_atom": 9, "magnetic_order": "none"}, "notes_on_the_results": {"notes": ["Relaxing moves the nearest atoms: 2 As by 0.31 Å inwards on average; 2 Sb by 0.51 Å inwards on average. The only distance that shortens by 0.4 Å or more, to under 3.6 Å, is Sb–Sb, from 4.45 to 3.48 Å.", "Its cell was run without spin, so no moment was looked for. The crystal's gap in r²SCAN+rVV10 is 0.06 eV, and the vacancy leaves 3.0 holes in the valence band or near it. Electrons or holes crowd the band of so small a cell, and an estimate of that, 0.26 eV, has been taken off the energy. Even so, the vacancy's energy can lie 0.5 eV from a lone one's.", "A learned potential (PET-OMat) gave DFT its first guess, and found no other low minimum by pushing the atoms around this vacancy. From the undistorted crystal, DFT reached the same energy. Six further starting structures for DFT had a new bond between two of the vacancy's anions, or one anion moved into the empty site. Those gave no clearly lower form. Also relaxed: the same site from a starting structure with an anion in the empty site, 0.05 eV higher, but 0.05 eV lower without our estimates for crowded bands (its largest move is Sb's 2.49 Å, its shortest new contact is As–Sb at 2.69 Å and its highest filled level lies about 0.2 eV above the valence band); the same site from a starting structure with an anion in the empty site, 0.17 eV higher (its largest move is As's 2.56 Å, its shortest new contact is As–As at 2.51 Å and its highest filled level lies about 0.3 eV above the valence band); the same site from a starting structure with bonded anions, 0.37 eV higher (its largest move is Sb's 1.65 Å, its shortest new contact is As–Sb at 2.75 Å and its highest filled level lies about 0.1 eV above the valence band).", "The remaining notes are on the crystal's structure and ground state.", "In r²SCAN+rVV10, a gap as narrow as this crystal's is often half the real one, or less."]}, "run_times": {"this_property": ["The learned potential PET-OMat, relaxations of a supercell with a vacancy (47 atoms, 1 defect position): 34 s on 16 vCPUs (AMD EPYC).", "r²SCAN+rVV10 relaxation in a fixed cell, 9 runs (12 k-points): from 68 s (48 atoms, 5 steps) to 2.8 min (47 atoms, 11 steps) on 16 vCPUs (Intel Xeon), summing to 19 min.", "r²SCAN+rVV10 single point, 5 runs: from 42 s (47 atoms, 12 k-points) to 6.5 min (47 atoms, 112 k-points) on 16 vCPUs (Intel Xeon), summing to 20 min.", "r²SCAN+rVV10 single point (8 atoms, 72 k-points): 21 s on 4 vCPUs (Intel Xeon).", "Together these used 10 vCPU-hours.", "Its runs, timed or not, include those on the perfect crystal, but not any shared ones behind its element's energy."]}}